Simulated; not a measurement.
{"formula": "C2H9Cl2N5", "space_group": "P2_1/c", "property": "orbital make-up of the electronic states", "method": {"name": "r²SCAN+rVV10, with Löwdin's projections of the states", "program": "our DFT code", "known_error": "In our tests on 61 crystals, our DFT code and VASP agreed within 0.05 eV on a centre and 1 point on a share nine times in ten, but another choice of orbitals often changes a share by 10 to 60% of itself, and typically moves a centre by 0.1 eV, or by 0.3 for an early metal's d and 0.7 for a metal's p."}, "notes": ["Our DFT code projects the states on free atoms' orbitals, made orthogonal by Löwdin's method, and our own script averages over energy, so counts and shares are approximate.", "A shell's centre is the mean energy of the middle 80% of its filled states, over all its element's atoms, and its marks are the means around their 10% and 90% points. Its count includes its share of the bonds, so a formally empty shell has one too.", "What a shell has below the lowest energy that is counted, as in the 2s bands of N, O and F, is left out, so its count can be short.", "Energies are from the valence-band top, and states are counted down to −12 eV. A shell may have gaps between its marks, so its centre is a mean and needn't be a level. Weight in a distant band can pull a mark far out, and the centre too.", "The shares of the highest filled and the lowest empty state are means over any states that are degenerate with them. Those within 0.3 eV can differ, since a flatter band nearby can outweigh that state.", "The rest of the states lies in shells that aren't named, such as most elements' outer s, or in no orbital, as between the atoms.", "The remaining notes are on the crystal's structure and ground state.", "In a crystal of molecules, the gap in r²SCAN+rVV10 was typically 35 to 45% narrower than by G₀W₀ in our tests."], "structure": {"cell": {"a": 6.317, "b": 16.903, "c": 6.488, "beta": 96.33}, "sites": [["C", "4e", 0.0527, 0.0935, 0.1838], ["C", "4e", 0.3575, 0.1831, 0.2565], ["H", "4e", 0.0419, 0.5152, 0.8057], ["H", "4e", 0.0557, 0.2129, 0.1371], ["H", "4e", 0.1435, 0.6219, 0.5748], ["H", "4e", 0.2171, 0.0488, 0.4511], ["H", "4e", 0.2182, 0.5381, 0.4336], ["H", "4e", 0.2902, 0.1983, 0.759], ["H", "4e", 0.3566, 0.6443, 0.1186], ["H", "4e", 0.4837, 0.0708, 0.2544], ["H", "4e", 0.4435, 0.7231, 0.7074], ["N", "4e", 0.1199, 0.0374, 0.3167], ["N", "4e", 0.1165, 0.5843, 0.4515], ["N", "4e", 0.1535, 0.1651, 0.1809], ["N", "4e", 0.4026, 0.241, 0.7891], ["N", "4e", 0.5054, 0.1289, 0.293], ["Cl", "4e", 0.1224, 0.6849, 0.8713], ["Cl", "4e", 0.3714, 0.0542, 0.7683]], "relaxed_in": "r²SCAN+rVV10", "starting_structure": "a measured one from the Crystallography Open Database"}, "values": {"filled_shells": {"C 2p": {"electrons_per_atom": 1.7, "centre_eV": -6.62, "lower_mark_eV": -9.4, "upper_mark_eV": -4.3}, "H 1s": {"electrons_per_atom": 0.5, "centre_eV": -7.46, "lower_mark_eV": -9.9, "upper_mark_eV": -5.1}, "N 2p": {"electrons_per_atom": 3.9, "centre_eV": -5.36, "lower_mark_eV": -9.6, "upper_mark_eV": -0.9}, "Cl 3p": {"electrons_per_atom": 5.7, "centre_eV": -0.61, "lower_mark_eV": -1.3, "upper_mark_eV": -0.1}}, "shares_within_0.3_eV_of_the_valence_band_top_percent": {"Cl 3p": 87, "N 2p": 11, "H 1s": 1, "the rest": 1}, "shares_within_0.3_eV_of_the_conduction_band_bottom_percent": {"C 2p": 51, "N 2p": 39, "H 1s": 2, "Cl 3p": 1, "the rest": 7}, "shares_of_the_highest_filled_state_percent": {"Cl 3p": 89, "N 2p": 9, "H 1s": 1, "the rest": 1}, "shares_of_the_lowest_empty_state_percent": {"C 2p": 52, "N 2p": 38, "H 1s": 2, "Cl 3p": 1, "the rest": 7}}, "ground_state": {"method": "r²SCAN+rVV10", "program": "our DFT code", "energy_above_hull_meV_per_atom": 47, "magnetic_order": "none"}, "run_times": {"this_property": ["Our DFT code, r²SCAN+rVV10 single point with density of states (72 atoms, 48 k-points, 324-point k-mesh for the density of states): 3.2 min on 16 vCPUs (Intel Xeon)."]}}